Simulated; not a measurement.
{"formula": "Tb3AcS6", "space_group": "P2_1/m", "property": "refractive index and optical absorption", "method": {"name": "r²SCAN+rVV10 by independent particles, moved to HSE06's gap, without excitons, local fields, phonons or spin–orbit coupling", "program": "our DFT code", "known_error": "We have no test with 4f electrons held in the core, and in our tests on 54 other crystals with direct gaps over 1.2 eV, it missed the refractive index measured below the gap by 3% on average."}, "notes": ["The 4f electrons of Tb are held in the core, so every transition from or to them is missing, and the real crystal can absorb light below these onsets.", "The onsets share the error of HSE06's gap. In our tests on six semiconductors with 4f electrons in the core, HSE06's gap was narrower than the measured one, mostly an edge of absorption, by 0.35 eV on average and by up to 0.6.", "The remaining notes are on the crystal's structure and ground state.", "Tb is calculated as trivalent, with its 4f electrons held in the core, so their moment and levels are left out. Its PAW file is pslibrary's, regenerated with an added f projector that was set by agreement with VASP.", "The gap in r²SCAN+rVV10 is typically 20 to 30% too narrow, by our tests.", "The ground state's values with spin–orbit coupling are our DFT code's without it, plus the changes that VASP finds in r²SCAN, since our DFT code can't add it with our PAW files that hold 4f electrons in the core."], "caution": "Some of these results are doubtful; see the notes after them.", "values": {"refractive_index_at_long_wavelengths": 2.46, "electronic_permittivity": 6.06, "refractive_index_at_589_nm": 2.61, "refractive_index_at_589_nm_by_polarisation": {"along a": 2.59, "perpendicular to the ab plane": 2.62, "along b": 2.62}, "birefringence_at_long_wavelengths": 0.029, "birefringence_at_589_nm": 0.032, "abbe_number": null, "onset_of_direct_absorption_at_1_per_μm_eV": 2.73, "onset_above_band_gap_eV": 0.79, "onset_of_direct_absorption_at_10_per_μm_eV": 3.8, "direct_absorption_at_589_nm_per_μm": 0.011, "efficiency_of_an_ideal_solar_cell_0.5_μm_thick_by_direct_absorption_percent": 7.1}, "structure": {"cell": {"a": 11.158, "b": 4.058, "c": 11.48, "beta": 108.94}, "sites": [["Tb", "2e", 0.0477, 0.25, 0.1662], ["Tb", "2e", 0.3379, 0.25, 0.9102], ["Tb", "2e", 0.8228, 0.25, 0.4988], ["Ac", "2e", 0.4446, 0.25, 0.3019], ["S", "2e", 0.0202, 0.25, 0.3896], ["S", "2e", 0.1102, 0.25, 0.9492], ["S", "2e", 0.3747, 0.25, 0.5367], ["S", "2e", 0.5832, 0.25, 0.9111], ["S", "2e", 0.7008, 0.25, 0.2482], ["S", "2e", 0.7774, 0.25, 0.732]], "relaxed_in": "r²SCAN+rVV10", "starting_structure": "a calculated one from the Alexandria database"}, "ground_state": {"method": "r²SCAN+rVV10", "program": "our DFT code", "energy_above_hull_meV_per_atom": 0, "magnetic_order_without_4f_moments": "none"}, "notes_on_the_results": {"notes": ["Every transition is moved up by 0.49 eV, which makes the least direct gap 1.94 eV, as in HSE06. That is also its band gap.", "The transition across r²SCAN+rVV10's least direct gap, at Γ, is forbidden or nearly so: its Kane energy 2|p|²/m is under 0.01 eV. The first transition at that point whose mean Kane energy is 1 eV or more lies 1.62 eV higher.", "Direct absorption that is under 1 per μm, but can still matter in a thick piece, begins at the least direct gap of 1.94 eV.", "Some polarisation reaches 1 per μm at 2.55 eV, and at 2.82 eV all of them do, a spread of 0.27 eV. The first polarisation lies at 30° from c and the last along b, 90° apart. In between, the strongest absorption falls back to 1.3 per μm, at 2.72 eV.", "Up to 9 eV, the mean ε₂, smoothed by 0.1 eV, has a peak of 9.3 at 7.3 eV.", "Light of 589 nm lies above the direct gap, so the index there is the real part of a complex one, which we haven't tested and which can change fast with the wavelength. The mean index rises by 0.1438 from 656 to 486 nm, for an Abbe number of 11.2, which doesn't count, since the crystal absorbs at or near those wavelengths.", "Sunlight (AM1.5G) offers 16.0 mA/cm² above the band gap of 1.94 eV, of which a film 500 nm thick on a mirror, with no reflection at its front, absorbs 4.8. With only the radiative loss of a perfect absorber with that gap, a film's efficiency would be 7.1%."]}, "run_times": {"this_property": ["Our DFT code, HSE06 single point with band energies (20 atoms, 18 k-points, bands at 3 k-points): 4.5 min on 32 vCPUs (Intel Xeon).", "Our DFT code, r²SCAN+rVV10 single point with independent-particle optics, 2 runs (20 atoms, 40 k-points): 34 s (1 k-point for the optics, 84 empty bands) and 2.5 min (144 empty bands, k·p interpolation between the k-points) on 16 vCPUs.", "Together these used 3.2 vCPU-hours."]}}